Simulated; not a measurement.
{"formula": "C8H24La2O20P4", "space_group": "P-1", "property": "band gap", "method": {"name": "HSE06, without phonons or spin–orbit coupling, but for the values that name the coupling", "program": "dft"}, "notes": ["Coordinates of k are in the reciprocal axes of the conventional cell."], "values": {"band_gap_eV": 5.34, "gap_type": "indirect, but nearly direct", "valence_top_at": "Γ", "conduction_bottom_at": "zone-boundary point k = (0, 0.5, −0.5)", "least_direct_gap_eV": 5.35, "least_direct_gap_at": "zone-boundary point k = (0, 0.5, −0.5)", "band_gap_with_spin_orbit_eV": 5.34}, "structure": {"cell": {"a": 6.216, "b": 9.733, "c": 10.36, "alpha": 98.67, "beta": 103.69, "gamma": 108.49}, "sites": [["La", "2i", 0.2371, 0.0268, 0.339], ["H", "2i", 0.0905, 0.6762, 0.7957], ["H", "2i", 0.1078, 0.3627, 0.343], ["H", "2i", 0.2155, 0.2271, 0.1024], ["H", "2i", 0.092, 0.5179, 0.6603], ["H", "2i", 0.0902, 0.3351, 0.8599], ["H", "2i", 0.1604, 0.4918, 0.0863], ["H", "2i", 0.2708, 0.9152, 0.8729], ["H", "2i", 0.2548, 0.7746, 0.5237], ["H", "2i", 0.3188, 0.8512, 1.0043], ["H", "2i", 0.4178, 0.1626, 0.1171], ["H", "2i", 0.3477, 0.6655, 0.5978], ["H", "2i", 0.4087, 0.6355, 0.2983], ["C", "2i", 0.2708, 0.4065, 0.9205], ["C", "2i", 0.3096, 0.4957, 0.0482], ["C", "2i", 0.4311, 0.3169, 0.7321], ["C", "2i", 0.4616, 0.41, 0.8701], ["P", "2i", 0.1826, 0.3139, 0.5961], ["P", "2i", 0.4073, 0.1255, 0.733], ["O", "2i", 0.0356, 0.4095, 0.2761], ["O", "2i", 0.0475, 0.7793, 0.3819], ["O", "2i", 0.1903, 0.0487, 0.7763], ["O", "2i", 0.2075, 0.2598, 0.4572], ["O", "2i", 0.1993, 0.4793, 0.6102], ["O", "2i", 0.2669, 0.1527, 0.1375], ["O", "2i", 0.3051, 0.8328, 0.9055], ["O", "2i", 0.3617, 0.8747, 0.1735], ["O", "2i", 0.3672, 0.7699, 0.6058], ["O", "2i", 0.388, 0.0534, 0.5861]], "relaxed_in": "r²SCAN+rVV10", "starting_structure": "a measured one from the Crystallography Open Database"}, "ground_state": {"method": "r²SCAN+rVV10", "program": "dft", "energy_above_hull_meV_per_atom": 81, "band_gap_eV": 4.52, "magnetic_order": "none"}, "notes_on_the_results": {"notes": ["Spin–orbit coupling doesn't change the gap in r²SCAN on this structure, and so is taken not to change HSE06's."], "on_the_method": {"known_error": "In our tests on crystals other than halides to which it gave 4 to 6 eV, HSE06 missed 14 measured band gaps by 0.4 eV on average, nearly always too narrow, and 28 edges of absorption by as much, either way."}}, "run_times": {"this_property": ["HSE06 single point with band energies (58 atoms, 12 k-points, bands at 6 k-points): 46 s on 16 vCPUs (AMD EPYC).", "r²SCAN single point, 2 runs (58 atoms): 11 s (24 k-points) and 24 s (72 k-points) on 16 vCPUs (AMD EPYC).", "r²SCAN single point with band energies, 2 runs (58 atoms, 24 k-points): 17 s (bands at 14 k-points) and 37 s (bands at 84 k-points) on 16 vCPUs (AMD EPYC).", "r²SCAN+SOC single point with band energies (58 atoms, 24 k-points, with a search for the band edges over many further k-points): 26 s on 16 vCPUs (AMD EPYC).", "Together these used 43 vCPU-minutes.", "Of these, the runs added for a study of the band edges with spin–orbit coupling (methods run: r²SCAN, r²SCAN+SOC) used 31 vCPU-minutes.", "A calculation may also rest on runs that weren't added for it."]}}